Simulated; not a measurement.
{"formula": "Ti2Ta2In", "space_group": "I4/mmm", "property": "optical response and colour of a metal", "method": {"name": "r²SCAN", "program": "dft", "known_error": "In our tests on 21 metals, its reflectance near 633 nm missed the measured one by 4 percentage points in the median, but by 19 to 28 in copper, TiN and AuAl₂, and in an earlier test by 38 in VN."}, "notes": ["The spectrum is that of independent particles, without local fields or spin–orbit coupling. The free electrons' damping isn't calculated, but taken as 0.1 eV. The transitions between bands are smeared by 0.1 eV, and their lifetimes, which would smooth peaks and dips, are left out.", "A reflectance is a flat surface's at normal incidence, and the colour is that of its mirror reflection in daylight. They and ε are means over polarisations. The film is free-standing and has that mean ε, and the sunlight is AM1.5G. The sphere is far smaller than the wavelength, and a value for a range is a mean over photon energy. The dip is the lowest clear local minimum from 390 to 750 nm, and its place is only rough.", "The lowest plasmon is taken as the first energy at which ε₁ rises through zero with an ε₂ under 2, or under 5 if that zero is sharp. The strongest peak of energy loss can lie far higher. Over 8 eV ε₁ often grazes zero, so the plasmon can be many eV wide, and another zero could have counted. Its energy hasn't been tested against measurement."], "values": {"unscreened_plasma_energy_of_free_electrons_eV": 4.47, "least_unscreened_plasma_energy_over_polarisations_eV": 1.9, "polarisation_of_plasmon_and_onset": "across c", "lowest_plasmon_eV": 18.79, "interband_onset_eV": null, "reflectance_percent": {"450 nm": 45, "550 nm": 51, "633 nm": 60, "650 nm": 60}, "permittivity_at_633_nm": {"ε1": -5.0, "ε2": 23}, "dip_in_reflectance": {"wavelength_nm": 410, "reflectance_percent": 42}, "interband_ε2": {"0.5 eV": 35, "0.75 eV": 23, "1 eV": 31, "1.25 eV": 30, "1.5 eV": 35, "2 eV": 21, "3 eV": 12, "5 eV": 14}, "plasmonic_quality_−ε1/ε2_at_633_nm": 0.22, "colour_CIELAB": {"L*": 78, "a*": 4, "b*": 8, "C*": 9}, "sunlight_absorbed_by_an_opaque_piece_percent": 42, "daylight_through_a_10_nm_film_percent": 26, "width_of_hyperbolic_range_eV": 0.0, "absorption_of_a_small_sphere_in_water_um2_per_um3": {"400 to 700 nm": 16, "700 to 1350 nm": 4.1}, "mean_interband_ε2_from_800_to_2500_nm": 29}, "structure": {"cell": {"a": 3.328, "c": 16.447}, "sites": [["Ti", "4e", 0, 0, 0.3921], ["Ta", "4e", 0, 0, 0.202], ["In", "2a", 0, 0, 0]], "relaxed_in": "r²SCAN", "starting_structure": "a calculated one from the Alexandria database"}, "ground_state": {"method": "r²SCAN", "program": "dft", "energy_above_hull_meV_per_atom": 0, "magnetic_order": "none"}, "notes_on_the_results": {"notes": ["The free electrons' plasma energy is 4.47 eV (5.3 across c and 1.9 along c). The plasmon is given for light polarised across c, where the crystal conducts best. That polarisation's ε₁ first rises through zero at 0.99 eV, but with an ε₂ of 29 that is too damped to count as a plasmon. The lowest zero that is sharp, or has little loss, is the plasmon at 18.79 eV.", "Up to 8 eV, the mean ε₂ of the transitions between bands has local peaks of 37 at 1.6 eV and 15 at 4.0 eV. For light polarised across c, the ε₂ of the transitions between bands is already over 1 at 0.3 eV, the lowest energy that is looked at, so no onset is given. A clear window, in which it stays under 1 just above the plasmon, is looked for only where the plasmon lies under 5 eV.", "At 633 nm, depending on the polarisation, it reflects 58% across c and 64% along c, a contrast of 7 points by the unrounded values.", "The absorption of a small sphere of it in water has no strong, clear peak between 0.5 and 5 eV, but rises to 36 μm² per μm³ by 5 eV. The sphere's plasmon needs ε₁ near −3.5 and a small ε₂.", "From 2.28 eV to 2.79 eV, ε₁ is negative for one polarisation and positive for another, and that is the widest of several such stretches. But to count as hyperbolic it has to be larger in size than ε₂ in both, and no such range is 0.05 eV wide. Within that stretch it comes nearest at 2.64 eV, where ε is −2.3 + 15i across c and 2.9 + 13i along c."]}, "run_times": {"this_property": ["r²SCAN single point with independent-particle optics (5 atoms, 675 k-points, 48 empty bands): 3.4 min on 4 vCPUs (AMD EPYC)."]}}